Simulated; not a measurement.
{"formula": "Al(SO4)F", "space_group": "C2/c", "property": "Bader charges", "method": {"name": "r²SCAN, with Bader's analysis of the density", "program": "our DFT code", "known_error": "In our tests on over 100 crystals, our DFT code's and VASP's mean charges of an element differed by 0.01 e in the median, and by about 0.3 e at most, in perchlorates, where our DFT code's match a calculation with all the electrons."}, "notes": ["A Bader charge is not an oxidation state: in a salt it's usually smaller, and in an alloy it also counts how the atoms share the space.", "Our own script averages the atoms' charges, and gives any maximum of the density on a bond between two like atoms of a non-metal or metalloid to those atoms.", "The remaining notes are on the crystal's structure and ground state.", "The gap in r²SCAN is typically 20 to 30% too narrow, by our tests."], "values": {"mean_charges_e": {"Al": 2.64, "S": 4.17, "O": -1.48, "F": -0.89}, "mean_basin_volumes_Å3": {"Al": 3.1, "S": 3.2, "O": 14.3, "F": 12.8}}, "structure": {"cell": {"a": 6.549, "b": 7.651, "c": 6.81, "beta": 116.28}, "sites": [["Al", "4a", 0, 0, 0], ["S", "4e", 0, 0.3356, 0.25], ["O", "8f", 0.0803, 0.2257, 0.1201], ["O", "8f", 0.187, 0.448, 0.3962], ["F", "4e", 0, 0.9234, 0.25]], "relaxed_in": "r²SCAN", "starting_structure": "a calculated one from the Open Quantum Materials Database"}, "ground_state": {"method": "r²SCAN", "program": "our DFT code", "energy_above_hull_meV_per_atom": 0, "magnetic_order": "none"}, "notes_on_the_results": {"notes": ["The remaining notes are on the crystal's structure and ground state.", "The crystal's relaxation began in space group P-1 with 14 atoms in the primitive cell, and ended within 0.03 Å of the higher symmetry of space group C2/c."]}, "run_times": {"this_property": ["Our DFT code, r²SCAN single point with Bader charges (14 atoms, 280 k-points): 11 s on 16 vCPUs (AMD EPYC)."]}}